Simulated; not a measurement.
{"formula": "SbI3Br2Cl6", "space_group": "P-1", "property": "relaxed structure and formation energy", "method": {"name": "r²SCAN+rVV10", "program": "dft", "known_error": "On crystals of molecules or chains in our tests, it missed measured formation enthalpies by 0.07 eV per atom and volumes by 3% on average. Its competing phases and elements may have used any of our builds. Put on one zero, their energies agreed within 0.13 meV per atom in nine of ten, but about one magnetic run in fifty ended in another state."}, "notes": ["The values with spin–orbit coupling rest on a further run, with no atom moved. All the others leave it out.", "The hull is built from a list of measured and predicted phases of these elements, in the same method. Most of those were relaxed by a learned potential and then loosely by DFT, which in a few left the potential's cell as it was.", "The cohesive energy is relative to free atoms, and not to free molecules.", "A label such as I1 counts that element's sites, in the structure's order.", "Our list of phases has no other structure of this formula, so none was compared."], "caution": "Some of these results are doubtful; see the notes after them.", "values": {"formation_energy_eV_per_atom": -0.527, "energy_above_hull_meV_per_atom": 0, "cohesive_energy_eV_per_atom": 2.03, "band_gap_eV": 1.32, "gap_is_direct": false, "least_direct_gap_eV": 1.34, "density_g_per_cm3": 3.7, "volume_Å3_per_atom": 32.73, "magnetic_order": "none", "formation_energy_with_spin_orbit_eV_per_atom": -0.527, "band_gap_with_spin_orbit_eV": 1.27, "least_direct_gap_with_spin_orbit_eV": 1.29, "dimensions_of_bonding": 0, "is_polar": false, "nearest_neighbours_Å": {"Sb–Cl": 2.36, "I–Br": 2.51, "I–I": 2.92}, "neighbours": {"Sb": "6 Cl (2 at 2.36, 2 at 2.40 and 2 at 2.44 Å) [SbCl₆ octahedron]", "I1": "2 I at 2.92 Å (180° apart)", "I2": "1 Br at 2.51 Å, 1 I at 2.92 Å and 1 Cl at 2.93 Å", "Br": "1 I at 2.51 Å", "Cl1 and Cl3": "1 Sb at 2.36 to 2.40 Å", "Cl2": "1 Sb at 2.44 Å and 1 I at 2.93 Å (Sb–Cl–I 108°)"}, "lowest_mixture_of_other_formulas": [{"formula": "IBr", "space_group": "Cmcm", "share_of_atoms": 0.333, "formation_energy_eV_per_atom": -0.07, "structure_is_from": "the Materials Project"}, {"formula": "SbCl5", "space_group": "P2_1/c", "share_of_atoms": 0.333, "formation_energy_eV_per_atom": -0.907, "structure_is_from": "the Materials Project"}, {"formula": "SbI3Cl8", "space_group": "P-1", "share_of_atoms": 0.333, "formation_energy_eV_per_atom": -0.596, "structure_is_from": "the Materials Project"}], "energy_above_that_mixture_meV_per_atom": -3}, "structure": {"cell": {"a": 7.147, "b": 7.251, "c": 7.714, "alpha": 88.02, "beta": 83.32, "gamma": 81.6}, "sites": [["Sb", "1a", 0, 0, 0], ["I", "1g", 0, 0.5, 0.5], ["I", "2i", 0.3345, 0.2688, 0.3292], ["Br", "2i", 0.489, 0.7509, 0.4066], ["Cl", "2i", 0.098, 0.9765, 0.6982], ["Cl", "2i", 0.1539, 0.2788, 0.0061], ["Cl", "2i", 0.2881, 0.8055, 0.0568]], "relaxed_in": "r²SCAN+rVV10", "before_relaxation": {"source": "a measured one from the Crystallography Open Database", "space_group": "P-1", "cell": {"a": 7.132, "b": 7.22, "c": 7.752, "alpha": 87.98, "beta": 82.99, "gamma": 81.13}, "sites": [["Sb", "1a", 0, 0, 0], ["I", "1g", 0, 0.5, 0.5], ["I", "2i", 0.3385, 0.2687, 0.3316], ["Br", "2i", 0.4922, 0.7478, 0.4069], ["Cl", "2i", 0.0986, 0.9739, 0.6988], ["Cl", "2i", 0.1535, 0.2737, 0.0043], ["Cl", "2i", 0.287, 0.8043, 0.0586]]}}, "measured": ["Measured at an unlisted temperature: a = 7.132 Å, b = 7.220 Å, c = 7.752 Å, α = 87.98°, β = 82.99° and γ = 81.13° (Pohl and Saak, Zeitschrift für Naturforschung B 36, 283, 1981; COD 7222892). The relaxed volume is 0.3% larger. In the measured cell, the relaxed fractional coordinates put every atom within 0.04 Å of its measured place."], "notes_on_the_results": {"notes": ["DFT reaches this structure both by itself and after a learned potential has taken the relaxation's first steps. No distortion of lower symmetry was looked for, except any that an order of spins or orbitals brings, so the crystal may be unstable against one.", "The strongest bonds, judged by their lengths, form separate SbCl₆ and I₃Br₂ groups, and the shortest contact between those is I–Cl at 2.93 Å.", "The formation energy is relative to rhombohedral Sb, solid I₂, solid Br₂ and Cl₂ molecules.", "No moments survive from a start with parallel spins.", "The band gap is indirect, from a point near k = (0.21, −0.12, 0.07) to a point near k = (0.12, 0.02, 0.12). At their nearest, the two edges' k-points lie 0.17 Å⁻¹ apart. The least direct gap lies at a point near k = (0.19, −0.08, 0.12). Here k is in the reciprocal axes of the conventional cell.", "In our tests on crystals of molecules, so narrow a gap in r²SCAN+rVV10 was typically 25 to 40% narrower than HSE06's, which may itself be too narrow."]}, "run_times": {"relaxation_and_ground_state": ["r²SCAN+rVV10 single point, 2 runs (12 atoms, spin-polarised): 9 s (30 k-points) and 10 s (24 k-points) on 16 vCPUs (AMD EPYC).", "r²SCAN+rVV10 single point (12 atoms, 3×3×3 k-mesh): 15 s on 4 vCPUs (AMD EPYC).", "r²SCAN+rVV10 relaxation, 5 runs (12 atoms): from 8 s (36 k-points, 2 steps) to 16 s (24 k-points, 10 steps) on 16 vCPUs (AMD EPYC), summing to 57 s.", "r²SCAN+rVV10 single point with band energies, 3 runs (12 atoms, 36 k-points): from 7 s (bands at 30 k-points) to 12 s (bands at 106 k-points) on 16 vCPUs (AMD EPYC), summing to 28 s.", "r²SCAN+rVV10+SOC single point with band energies (12 atoms, 3×3×3 k-mesh, bands at 16 k-points): 14 s on 16 vCPUs (AMD EPYC).", "Together these used 32 vCPU-minutes."]}}